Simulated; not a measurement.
{"formula": "Sm(SeO3)Cl", "space_group": "Pnma", "property": "point defect", "of": {"defect": "interstitial Sm"}, "method": {"name": "r²SCAN supercell at one k-point, searched from several starting structures in PBEsol, corrected for its size, and set against HSE06's band edges, with the 4f electrons of Sm held in the core, as many as Sm³⁺ has", "program": "VASP 6.6.1, with our DFT code for the band edges and the permittivity, and pydefect 0.10.1 for the correction", "known_error": "This sort of defect wasn't checked systematically, but donors' levels deeper than 0.1 eV were 0.4 eV from measured ones on average, and anion vacancies' 0.6 eV; any level at which the 4f shell of Sm gains or loses an electron is missing, and so is any charge that needs one; formation energies were 0.5 eV off for Schottky and Frenkel pairs, nearly all in halides, and a like calculation of neutral oxygen vacancies was 0.8 eV off."}, "notes": ["Charges from +3 to −3 were calculated, in a supercell of 48 atoms whose images lie 10.2 Å apart. There, at one mean-value k-point, away from Γ, VASP relaxed 15 defect structures with PBEsol, and then, with r²SCAN, the best at each charge that the defect held. A relaxation stops, often at its first step in the second functional, once it is predicted to gain under 4 meV more in the first or 8 meV in the second, and that gain is counted. One that runs out of steps may have up to 50 meV left. The size correction (after Kumagai and Oba) uses a static permittivity of 7.7 to 9.0 by axis.", "The remaining notes are on the crystal's structure and ground state.", "Sm is calculated as trivalent, with its 4f electrons held in the core, so their moment and levels are left out. Its PAW file is pslibrary's, regenerated with an added f projector that was set by agreement with VASP.", "Sm's empty 4f level may really lie below the conduction band, and narrow the gap.", "The gap in r²SCAN is usually too narrow, unless a real 4f level lies inside it."], "caution": "Some of these results are doubtful; see the notes after them.", "structure": {"cell": {"a": 7.38, "b": 7.104, "c": 8.974}, "sites": [["Sm", "4c", 0.1087, 0.25, 0.0382], ["Se", "4c", 0.213, 0.25, 0.6308], ["Cl", "4c", 0.4438, 0.25, 0.1823], ["O", "4c", 0.2519, 0.25, 0.8145], ["O", "8d", 0.143, 0.5754, 0.0688]], "relaxed_in": "r²SCAN", "starting_structure": "a calculated one from the Materials Project"}, "values": {"stable_charges": null, "transition_levels": null, "formation_energy_with_fermi_level_at_valence_band_top_eV": null, "formation_energy_with_fermi_level_in_mid_gap_eV": null}, "ground_state": {"method": "r²SCAN", "program": "our DFT code", "energy_above_hull_meV_per_atom": 0, "magnetic_order_without_4f_moments": "none"}, "notes_on_the_results": {"notes": ["The band edges are HSE06's, by our DFT code, 6.0 eV apart. Aligned by the mean electrostatic potential, HSE06's valence-band top lies 0.59 eV below r²SCAN's, and its conduction-band bottom 0.44 eV above r²SCAN's, whose gap is 5.01 eV with the supercell's settings. The 4f electrons of Sm are held in the core, so any band edge, level or trapping that they would bring is left out. Unless it is said below, a deep level stays put while those edges move, so its depth changes by that edge's shift.", "The defect's levels aren't settled, since at a charge of −3 the whole cell rearranged. Started from the same rearrangement, the perfect supercell gains nothing that matters in PBEsol, so the rearrangement is the defect's own, and reaches too far for this cell.", "The study goes on without counting those runs of the defect, so none of the numbers below is settled. That leaves no calculated state at a charge of −3, though one there may be stable. It may lie far lower, so any formation energy below may be far too high, and any charge beyond those that were calculated is a guess. As the Fermi level rises through the gap, the defect's charge goes from +3 to +2, then +1, then 0, then −1, then −2. (+3/+2) lies 1.40 eV above the valence-band top and 4.64 eV below the conduction-band bottom. (+2/+1) lies 2.43 eV above the valence-band top and 3.61 eV below the conduction-band bottom. (+1/0) lies 3.91 eV above the valence-band top and 2.13 eV below the conduction-band bottom. (0/−1) lies 4.28 eV above the valence-band top and 1.76 eV below the conduction-band bottom. (−1/−2) lies 4.53 eV above the valence-band top and 1.51 eV below the conduction-band bottom.", "At a charge of +3, it has 4 O at 2.32 to 2.49 Å and 3 Cl at 2.66 to 3.15 Å, and one O atom has moved 0.9 Å towards it. At a charge of +2, with one unpaired electron and 54% of the atoms' spin on one Se, it has 3 O at 2.12 to 2.51 Å and 2 Cl at 2.74 to 2.82 Å, and one Se atom has moved 2.5 Å away from it. At a charge of +1, it has 3 O at 2.15 to 2.48 Å and 2 Cl at 2.72 to 2.81 Å, and one Se atom has moved 1.5 Å away from it. At a charge of 0, with one unpaired electron and 55% of the atoms' spin on one Se, it has 4 O at 2.24 to 2.50 Å and 2 Cl at 2.78 to 2.84 Å, and one Se atom has moved 1.4 Å away from it. At a charge of −1, it has 4 O at 2.20 to 2.55 Å and 2 Cl at 2.78 to 2.82 Å, and 2 Se atoms have moved 1.3 to 1.5 Å off their sites.", "Formation energy, not settled: 3.65 eV with the Fermi level in mid-gap (−3.20 eV at the valence-band top and 1.27 eV at the conduction-band bottom), with a chemical potential, counted from the element at 0 K, of −7.66 eV for Sm, in equilibrium with elemental Se, solid Sm₃O₂(SeO₃)₂Cl from OQMD and solid Sm₂O(SeO₃)₂ from OQMD. By these energies the crystal can't form from Cl₂ and O₂ at 1000 K and 1 bar (−1.20 eV for Cl and −1.10 eV for O), so the growth that needs the least of those gases is taken, whether or not it is the best. Where the energy is below zero, the defect would form until it had moved the Fermi level. The competing phases have Sm only as trivalent, so a real phase with another valence could raise the defect's least cost.", "At a charge of +2 the defect can capture an electron from the conduction-band bottom, which frees 3.61 eV. Its luminescence isn't settled, since its levels aren't, so these numbers are only for information. The atoms then rearrange, by 18.9 amu^½ Å in mass-weighted distance, and give 0.45 eV to phonons, so the emission peaks at 3.16 eV. Of that relaxation, 0.36 eV is the correction for the cell's size, mostly for the ions' polarisation beyond it. The motion and its forces are only those within the cell. An atom moves by 1.5 Å or more, so that distance is too long if a like site lies nearer. By the forces that set off that motion, the phonons' mean energy is 168 meV, and so the Huang–Rhys factor is 2.7. That makes the band 0.65 eV wide at half its height in the cold, and 0.65 eV at 300 K. The two states' parabolas cross 5.5 eV up, which is the classical barrier to capture without light. Any error in HSE06's gap passes into these energies.", "At a charge of −1 and −3 at least one starting structure didn't settle, or rearranged the whole cell, and is left out.", "These further numbers aren't settled. A state at a charge of −3 isn't counted, since the whole cell rearranged. If it is counted, then by r²SCAN's own states, at +3, +2, +1, 0, −1, −2 and −3, (−1/−3) lies 1.66 eV below the conduction-band bottom.", "Each charge's spin was chosen at a k-point that splits degenerate levels, and in PBEsol unless another came close there, so a higher one may be the true one. Only its likeliest places were calculated, so a lower one may have been missed. At a charge of +2 it has pushed one Se so far that it may have taken that atom's site, and left that atom as the interstitial. The two may then cost less apart. Only the nearest neighbours are listed, so longer bonds may be left out."]}, "run_times": {"this_property": ["Our DFT code, r²SCAN single point (24 atoms, 24 k-points): 25 s on 4 vCPUs (Intel Xeon).", "Our DFT code, HSE06 single point with band energies (24 atoms, 3×3×3 k-mesh, bands at 3 k-points): 4.9 min on 16 vCPUs (Intel Xeon).", "Our DFT code, r²SCAN single point with band energies (24 atoms, 54 k-points, bands at 4 k-points): 47 s on 4 vCPUs (Intel Xeon).", "Our DFT code, r²SCAN DFPT Γ-point phonons, permittivity and Born charges with their ground state (24 atoms, 24 k-points, 32-point k-mesh for the field's response in a reduced basis): 9.6 min on 16 vCPUs (AMD EPYC).", "pydefect, finite-size charge corrections, 21 runs: 2 to 4 s each on 4 vCPUs (AMD EPYC), summing to 53 s.", "Its runs, timed or not, include those on the perfect crystal, and any on an element, but not those behind its hull of competing phases."]}}